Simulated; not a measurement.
{"formula": "MgTcCl6", "space_group": "C2/m", "property": "refractive index and optical absorption", "method": {"name": "r²SCAN+rVV10 by independent particles, moved to HSE06's gap, without excitons, local fields, phonons or spin–orbit coupling", "program": "dft", "known_error": "We have no test on magnets, and in our tests on 54 other crystals with direct gaps over 1.2 eV, it missed the refractive index measured below the gap by 3% on average."}, "notes": ["In a magnet one shift for all transitions is crude, and those within an ion's own shell, which colour many such crystals, are missing. Local fields would lower the index and the absorption most for light polarised perpendicular to its layers. In our tests on four layered semiconductors, that index less the one within the layers was 0.2 to 0.6 too high, so a large birefringence may be half the real one, and a small one many times too small or of the wrong sign.", "The onsets share the error of HSE06's gap. In our one test on a magnet of a 4d or 5d metal HSE06's gap was about 2 eV wider than the measured one, and in 44 magnetic insulators of 3d metals it missed by 0.7 eV on average.", "The remaining notes are on the crystal's structure and ground state.", "Without a U, the gap in r²SCAN+rVV10 of a compound with moments on an open d shell can be several times too narrow.", "r²SCAN+rVV10 can choose the wrong magnetic order, or give one to a crystal that really has none."], "structure": {"cell": {"a": 6.049, "b": 10.745, "c": 6.034, "beta": 108.8}, "sites": [["Mg", "2a", 0, 0, 0], ["Tc", "2d", 0, 0.5, 0.5], ["Cl", "4i", 0.2599, 0, 0.7357], ["Cl", "8j", 0.2396, 0.3458, 0.7435]], "relaxed_in": "r²SCAN+rVV10", "starting_structure": "a calculated one from the Alexandria database"}, "values": {"refractive_index_at_long_wavelengths": 2.04, "electronic_permittivity": 4.16, "refractive_index_at_589_nm": 2.15, "refractive_index_at_589_nm_by_polarisation": {"along b": 2.06, "at 54° from a": 2.15, "at 35° from c": 2.24}, "birefringence_at_long_wavelengths": 0.126, "birefringence_at_589_nm": 0.187, "abbe_number": null, "onset_of_direct_absorption_at_1_per_μm_eV": 3.0, "onset_above_band_gap_eV": 0.49, "onset_of_direct_absorption_at_10_per_μm_eV": 3.12, "direct_absorption_at_589_nm_per_μm": 0, "efficiency_of_an_ideal_solar_cell_0.5_μm_thick_by_direct_absorption_percent": 5.5}, "ground_state": {"method": "r²SCAN+rVV10", "program": "dft", "energy_above_hull_meV_per_atom": 37, "magnetic_order": "antiferromagnetic"}, "notes_on_the_results": {"notes": ["Every transition is moved up by 1.07 eV, which makes the least direct gap 2.63 eV, as in HSE06. The band gap in HSE06 is 2.51 eV, and without phonons nothing is absorbed between the two.", "The transition across r²SCAN+rVV10's least direct gap is weak: its Kane energy 2|p|²/m is 0.02 eV, as a mean over polarisations. The first transition at that point whose mean Kane energy is 1 eV or more lies 2.09 eV higher.", "Direct absorption that is under 1 per μm, but can still matter in a thick piece, begins at the least direct gap of 2.63 eV.", "Some polarisation reaches 1 per μm at 2.65 eV, and at 3.10 eV all of them do, a spread of 0.45 eV. The first polarisation lies at 49° from a and the last at 47° from b, 48° apart. In between, the strongest absorption falls back to 0.44 per μm, at 2.81 eV.", "Up to 10 eV, the mean ε₂, smoothed by 0.1 eV, has 5 peaks, of which the lowest in energy and the most prominent are 2.0 at 3.2 eV, 3.9 at 4.6 eV, 3.4 at 5.7 eV and 3.8 at 6.7 eV.", "The mean index rises by 0.1152 from 656 to 486 nm, for an Abbe number of 10.0, which doesn't count, since the crystal absorbs at or near those wavelengths.", "Sunlight (AM1.5G) offers 6.1 mA/cm² above the band gap of 2.51 eV, of which a film 500 nm thick on a mirror, with no reflection at its front, absorbs 2.7 by direct transitions. With only the radiative loss of a perfect absorber with that gap, a film's efficiency would be 5.5%."]}, "run_times": {"this_property": ["HSE06 single point with band energies (16 atoms, 18 k-points, bands at 7 k-points, spin-polarised): 38 s on 16 vCPUs (Intel Xeon).", "r²SCAN+rVV10 single point with independent-particle optics (16 atoms, 108 k-points, 146 bands, k·p interpolation between the k-points, spin-polarised): 73 s on 16 vCPUs (Intel Xeon).", "r²SCAN+rVV10 single point with independent-particle optics (16 atoms, 108 k-points, 1 k-point for the optics, 38 empty bands, spin-polarised): 33 s on 16 vCPUs (Intel Xeon).", "Together these used 38 vCPU-minutes."]}}